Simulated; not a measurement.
{"formula": "BaZnPF", "space_group": "P4/nmm", "property": "point defect", "of": {"defect": "Ni on Zn's site"}, "method": {"name": "DD-RSH-CAM supercell at one k-point, with the atoms held where r²SCAN left them after a search in PBEsol, and corrected for its size", "program": "VASP 6.6.1, with our DFT code for the band gap and the permittivities, and pydefect 0.10.1 for the correction", "known_error": "Only four levels of V to Ni in semiconductors were checked, which were 0.5 eV from measured ones on average and up to 1.2."}, "notes": ["Charges from +2 to −2 were calculated, in a supercell of 64 atoms whose images lie 11.7 Å apart. There, at one mean-value k-point, away from Γ, VASP relaxed 27 defect structures with PBEsol, and then, with r²SCAN, the best at each charge that the defect held. A relaxation stops, often at its first step in the second functional, once it is predicted to gain under 4 meV more in the first or 8 meV in the second, and that gain is counted. One that runs out of steps may have up to 50 meV left. The size correction (after Kumagai and Oba) uses a static permittivity of 12.8 to 17.4 by axis.", "An electron that might trap itself beside it wasn't sought. Only the nearest neighbours are listed, so longer bonds may be left out.", "In our tests on seven alkali halides, DD-RSH-CAM's gap was within 0.45 eV of the measured one in five, and 0.8 and 1.3 eV too wide in the two fluorides. So this gap may be too wide, and levels may lie nearer one edge or both than is given."], "caution": "Some of these results are doubtful; see the notes after them.", "values": {"host_band_gap_eV": 1.74, "stable_charges": [0], "transition_levels": []}, "structure": {"origin_choice": 2, "cell": {"a": 4.141, "c": 9.497}, "sites": [["Ba", "2c", 0.25, 0.25, 0.3312], ["Zn", "2a", 0.75, 0.25, 0], ["P", "2c", 0.25, 0.25, 0.8531], ["F", "2b", 0.75, 0.25, 0.5]], "relaxed_in": "r²SCAN", "starting_structure": "a measured one from the Crystallography Open Database"}, "ground_state": {"method": "r²SCAN", "program": "our DFT code", "energy_above_hull_meV_per_atom": 0, "magnetic_order": "none"}, "notes_on_the_results": {"notes": ["VASP then ran DD-RSH-CAM on five of the defect's structures and on the perfect cell, with the atoms held. Those are the states that were stable in r²SCAN or might become so, with any other spin that lay lowest in PBEsol but that neither of the two could hold, and the hybrid hasn't tested any other charge. The valence-band top is the perfect cell's highest level, moved by r²SCAN's step from its k-point to the true top, and the gap of 1.7 eV is DD-RSH-CAM's by our DFT code. DD-RSH-CAM's share of exact exchange falls from 100% at short range to 16% at long range, which is the inverse of the crystal's electronic permittivity, and is half way between at 0.4 Å.", "The defect is neutral at every Fermi level, with no level found in the gap. No positive state was found to be stable in the gap. No negative state was found to be stable in the gap (though the crossing (0/−1) lies only 0.07 eV inside the conduction band).", "Counting from the valence-band top, the study from r²SCAN's energies, in HSE06's gap of 1.2 eV, has (+1/0) at 0.36 eV; (0/−1) at 1.00 eV. That puts (+1/0) 0.87 eV and (0/−1) 0.22 eV below HSE06's conduction-band bottom.", "At a charge of 0, with two unpaired electrons and 95% of the atoms' spin on one Ni, it has 4 P at 2.40 to 2.47 Å and 4 Zn at 2.91 Å, where Zn had 4 P at 2.50 Å and 4 Zn at 2.93 Å.", "In DD-RSH-CAM some of the charge is in a band at a charge of +2 and +1, so those are left out.", "At a charge of +2 at least one starting structure didn't settle, or rearranged the whole cell, and is left out. Where Ni has a partly filled d or f shell, its levels are less sure, since its structures and spins come from semilocal functionals, and a hybrid too can misplace such a shell.", "These further numbers aren't settled. A state at a charge of +1 isn't counted, since some of the charge is in a band. If it is counted, then by DD-RSH-CAM's own states, at +2, +1, 0, −1 and −2, (+1/0) lies 0.06 eV above the valence-band top. The energy of so spread a hole depends on the cell. At its one k-point, the perfect crystal's highest filled level lies 0.06 eV below the valence-band top, and the hole gains up to 0.26 eV by exchange with itself.", "The remaining notes are on the crystal's structure and ground state.", "At its size, the gap in r²SCAN is typically 20 to 40% too narrow, by our tests, and can be under half the real one."]}, "run_times": {"this_property": ["Our DFT code, r²SCAN DFPT permittivity and Born charges with their ground state (8 atoms, 256 k-points, further k-points of its own for the field's response): 37 s on 16 vCPUs (AMD EPYC).", "Our DFT code, RPA@r²SCAN dielectric matrix at one q-point with its ground state (8 atoms, 4 k-points, 679 empty bands, 150 eV screening cutoff): 15 s on 16 vCPUs (Intel Xeon).", "Our DFT code, DD-RSH-CAM single point (8 atoms, 147 k-points): 35 s on 16 vCPUs (Intel Xeon).", "Our DFT code, r²SCAN single point (8 atoms, 64 k-points): 8 s on 4 vCPUs (AMD EPYC).", "Our DFT code, HSE06 single point (8 atoms, 147 k-points): 25 s on 16 vCPUs (Intel Xeon).", "Our DFT code, r²SCAN single point with band energies (8 atoms, 147 k-points, bands at 4 k-points): 6 s on 4 vCPUs (Intel Xeon).", "Our DFT code, r²SCAN DFPT Γ-point phonons, permittivity and Born charges with their ground state (8 atoms, 256 k-points, further k-points of its own for the field's response): 48 s on 16 vCPUs (AMD EPYC).", "pydefect, finite-size charge corrections, 30 runs: 1 to 3 s each on 4 vCPUs, summing to 67 s.", "Its runs, timed or not, include those on the perfect crystal, and the semilocal search for the defect's structures."]}}